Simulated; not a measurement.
{"material": "amorphous Ba₄₀Hf₃₀Zr₃₀ oxide", "nominal_atomic_percent": {"Ba": 15.38, "Hf": 11.54, "O": 61.54, "Zr": 11.54}, "how_its_cells_were_made": "The learned potential PET-MAD-S 1.6 cooled 6 melts of about 104 atoms (starting temperature 4300 to 4500 K) at 95 to 99 K/ps, with its pressure corrected to DFT's, to 45% of their starting temperature, and then to 300 K in a few ps. VASP, in r²SCAN+rVV10 without spin, then relaxed each glass's atoms and volume at 0 K. Springs kept the hot anions from pairing. So fast a quench leaves more disorder than a real glass has, and the composition may really crystallise or unmix.", "cell": "Number 2 of 6. One cell's values scatter about the glass's.", "atoms_in_the_cell": {"Ba": 16, "Hf": 12, "O": 64, "Zr": 12}, "structure": {"method": "A learned potential's quench, last relaxed in r²SCAN+rVV10 by our DFT code.", "cubic_cell_side_angstrom": 11.933, "positions_angstrom": {"Ba": [[9.7, 2.01, 3.02], [7.33, 8.12, 5.24], [1.39, 10.97, 1.71], [4.78, 6.91, 1.85], [11.73, 1.42, 6.71], [2.33, 0.46, 9.51], [7.0, 1.82, 0.41], [5.78, 10.61, 11.19], [4.13, 2.75, 2.41], [7.81, 4.52, 8.38], [2.56, 8.45, 4.18], [1.52, 4.32, 4.36], [9.04, 9.75, 8.45], [4.75, 10.19, 7.28], [10.79, 7.26, 2.66], [4.29, 4.29, 10.72]], "Hf": [[2.43, 6.74, 7.49], [0.72, 3.85, 9.51], [2.93, 0.54, 5.09], [7.75, 9.57, 2.02], [6.58, 2.6, 5.11], [11.02, 7.28, 6.35], [5.74, 7.21, 9.05], [3.69, 3.05, 7.22], [9.84, 11.29, 0.46], [0.75, 9.67, 7.22], [9.65, 1.2, 9.82], [9.8, 4.78, 5.15]], "O": [[2.13, 9.81, 11.06], [11.42, 8.22, 8.26], [8.11, 3.81, 5.75], [9.32, 9.18, 0.76], [10.04, 0.19, 5.12], [11.4, 5.4, 0.99], [3.95, 7.57, 6.35], [11.64, 10.66, 11.79], [5.28, 3.37, 8.44], [2.15, 8.73, 8.44], [0.82, 5.6, 8.43], [1.75, 11.2, 6.35], [3.26, 6.69, 11.81], [4.78, 1.39, 4.58], [11.52, 2.05, 9.32], [10.22, 8.32, 10.46], [0.21, 10.76, 8.83], [5.08, 0.27, 1.89], [6.2, 9.63, 3.29], [4.15, 0.99, 7.62], [6.31, 11.37, 8.89], [6.75, 8.48, 0.67], [8.58, 3.62, 1.0], [5.06, 3.77, 5.64], [2.38, 4.47, 1.88], [7.44, 10.39, 6.4], [1.68, 4.26, 11.09], [2.1, 0.85, 3.41], [9.07, 6.08, 10.43], [6.93, 3.02, 3.16], [3.69, 6.52, 9.06], [7.33, 8.37, 9.75], [9.84, 1.32, 11.9], [6.95, 1.59, 6.87], [2.34, 2.92, 8.7], [6.29, 6.56, 7.22], [1.15, 7.83, 6.22], [10.08, 6.0, 7.66], [9.35, 4.8, 3.29], [4.09, 10.78, 4.7], [7.86, 11.39, 1.32], [9.07, 9.28, 3.54], [3.65, 6.09, 4.05], [0.34, 9.63, 3.58], [10.92, 9.45, 6.06], [8.56, 6.33, 1.07], [0.78, 7.39, 10.61], [6.27, 5.81, 10.18], [3.1, 5.02, 6.66], [1.45, 7.27, 2.06], [9.43, 6.94, 5.22], [9.46, 0.49, 7.88], [7.36, 0.68, 4.38], [5.78, 4.61, 1.23], [6.41, 5.98, 3.9], [2.3, 2.28, 5.9], [11.67, 5.84, 5.13], [9.21, 11.26, 10.42], [7.87, 2.1, 9.74], [10.66, 11.56, 2.35], [10.97, 3.18, 5.04], [10.92, 4.57, 10.28], [4.95, 1.35, 10.59], [4.65, 8.85, 9.81]], "Zr": [[2.88, 8.03, 10.38], [0.14, 9.38, 10.35], [9.75, 4.88, 0.08], [1.52, 5.78, 0.75], [10.94, 6.55, 9.46], [7.4, 4.86, 2.4], [10.59, 10.44, 4.11], [5.65, 11.6, 3.62], [4.85, 5.83, 5.52], [5.94, 1.38, 8.83], [8.37, 7.77, 11.4], [8.27, 0.18, 6.23]]}}, "density": {"method": "The volume that VASP's r²SCAN+rVV10 gave after the learned potential's quench.", "known_error": "It was 4% from the measured density (root mean square) in 45 oxide glasses and dense films.", "g_per_cm3": 6.31}, "thermal_conductivity": {"method": "Calculated by the harmonic theory of Allen and Feldman, in r²SCAN+rVV10 without spin, by our plane-wave PAW DFT code. That relaxed the cell's atoms again at its volume, to 0.003 eV/Å, and found its force constants by perturbation theory, at 500 eV and Γ. They were interpolated to 4×4×4 wavevectors, with the long-ranged forces of the Born charges. A mode's diffusivity sums its couplings to the others by the heat flux, and we gave that sum's delta function a Gaussian's standard deviation of 0.86 meV, which is four spacings of the lower half of the modes. The modes have Bose–Einstein statistics, and the structure is frozen at every temperature. Anharmonicity, the long free paths of sound waves, any electrons' heat and a film's interfaces are left out.", "known_error": "It usually reads low, and it failed its check on films. For about 55 bulk oxide glasses at room temperature, it gave a median 0.8 of the measured value, and 0.65 to 1.1 for eight in ten. About a quarter of those were measured as diffusivities, which we multiplied by our own heat capacities. For 19 oxide and nitride films the median was 0.8 too, but that range was 0.5 to 1.6, and it predicted the changes between one laboratory's films no better than assuming none. In–Zn and In–Ga–Zn oxides read 0.45 to 0.75, and no oxide of Hf or Zr could be checked. Other temperatures are nearly unchecked, and the cold values can be much lower still, as Si₃N₄'s was at 100 K.", "at_300_k_w_per_m_k": 0.594, "along_x_y_and_z_at_300_k_w_per_m_k": [0.577, 0.582, 0.624], "by_temperature_w_per_m_k": {"100 K": 0.333, "150 K": 0.435, "200 K": 0.508, "250 K": 0.559, "300 K": 0.594, "400 K": 0.637, "500 K": 0.66, "600 K": 0.674}}, "dielectric_response": {"method": "Perturbation theory in r²SCAN+rVV10 by our DFT code, on a shifted 2×2×2 mesh, with the ions' part from the harmonic modes at Γ. One soft mode can dominate that part in a cell.", "known_error": "These weren't themselves checked against measurements. In 356 oxide cells both constants were a median 2% above those of a method in VASP, whose static constant erred by about 25% against measured oxides. That one was 1.6 to 1.8 times too high for five of nine films with much La or Zr, and only 0.4 to 0.6 of the four highest measured constants, those of Nb₂O₅, SrTa₂O₆, LaLuO₃ and a bismuth borate.", "electronic_dielectric_constant": 3.82, "static_dielectric_constant": 15.8, "mean_born_charges_e": {"Ba": 2.75, "Hf": 4.54, "O": -2.41, "Zr": 4.65}}, "run_times": ["r²SCAN+rVV10 relaxation, perturbation theory with a field and Allen–Feldman sums in our DFT code (104 atoms): 1,050 s on 16 vCPUs (AMD EPYC)."]}